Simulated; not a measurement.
{"formula": "ScMg3Zn4", "space_group": "I4/mmm", "property": "orbital make-up of the electronic states", "method": {"name": "r²SCAN, with Löwdin's projections of the states", "program": "our DFT code", "known_error": "In our tests on 61 crystals, our DFT code and VASP agreed within 0.05 eV on a centre and 1 point on a share nine times in ten, but another choice of orbitals often changes a share by 10 to 60% of itself, and typically moves a centre by 0.1 eV, or by 0.3 for an early metal's d and 0.7 for a metal's p."}, "notes": ["Our DFT code projects the states on free atoms' orbitals, made orthogonal by Löwdin's method, and our own script averages over energy, so counts and shares are approximate.", "A shell's centre is the mean energy of the middle 80% of its filled states, over all its element's atoms, and its marks are the means around their 10% and 90% points. Its count includes its share of the bonds, so a formally empty shell has one too.", "In our tests against measurement (in arXiv:1505.05245 and arXiv:2007.11150), r²SCAN put the d states of Zn and Cd 1.6 to 3.2 eV too high.", "Energies are from the Fermi level, and states are counted down to −17 eV. A shell may have gaps between its marks, so its centre is a mean and needn't be a level. Weight in a distant band can pull a mark far out, and the centre too.", "Densities of states are of both spins, and are converged to about 5%, except beside narrow peaks and in dips. Those at the Fermi level are averaged over about 0.1 eV, so beside a steep edge they take in its tail.", "The d shell of Sc is wide enough to take in part of the neighbours' states, so its weight in the filled states and at the Fermi level can be too high."], "caution": "Some of these results are doubtful; see the notes after them.", "values": {"filled_shells": {"Sc 3d": {"electrons_per_atom": 2.5, "centre_eV": -1.66, "lower_mark_eV": -4.8, "upper_mark_eV": -0.2}, "Zn 3d": {"electrons_per_atom": 10.0, "centre_eV": -7.57, "lower_mark_eV": -7.7, "upper_mark_eV": -7.4}}, "states_at_the_fermi_level_per_eV_per_atom": 0.37, "mean_states_per_eV_per_atom_in_ranges_from_the_fermi_level": {"−1.5 to 0 eV": 0.38, "−0.3 to 0 eV": 0.38, "0 to 0.3 eV": 0.37, "0 to 1.5 eV": 0.4}, "shares_at_the_fermi_level_percent": {"Sc 3d": 34, "Zn 3d": 1, "the rest": 65}, "states_at_the_fermi_level_per_eV_per_atom_of_its_element": {"Sc 3d": 1.02, "Zn 3d": 0.006}}, "structure": {"cell": {"a": 4.626, "c": 13.106}, "sites": [["Sc", "2a", 0, 0, 0], ["Mg", "2b", 0, 0, 0.5], ["Mg", "4e", 0, 0, 0.2484], ["Zn", "8g", 0, 0.5, 0.1245]], "relaxed_in": "r²SCAN", "starting_structure": "a calculated one from the Alexandria database"}, "ground_state": {"method": "r²SCAN", "program": "our DFT code", "energy_above_hull_meV_per_atom": 49, "magnetic_order": "none"}, "notes_on_the_results": {"notes": ["Within 1.5 eV of the Fermi level the density of states, per eV and atom and averaged over about 0.1 eV, is highest (0.58) at +1.35 eV. Within 1.5 eV of the Fermi level it is lowest (0.30) at −1.15 eV.", "The rest of the states lies in shells that aren't named, such as most elements' outer s, or in no orbital, as between the atoms. At the Fermi level it is so large that the named shells are a poor description. Most metals' empty p shells aren't projected on, so their neighbours' counts and shares take in part of that weight."]}, "run_times": {"this_property": ["Our DFT code, r²SCAN single point with density of states (8 atoms, 8×8×8 k-mesh, 15×15×15 k-mesh for the density of states): 12 s on 16 vCPUs (AMD EPYC)."]}}